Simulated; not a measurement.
{"formula": "Ba2SeO5", "space_group": "I4mm", "property": "surface energy and band edges", "of": {"face": "(2 1 1)", "terminations": ["O, with Se at 0.39 Å beneath it as cut", "BaO, with O at 0.29 Å beneath it as cut"]}, "method": {"name": "r²SCAN on a slab", "program": "dft"}, "notes": ["The cut parts a slightly buckled plane of atoms, and a face that ends in the whole plane can have very different values.", "The cut breaks 20.3 Ba–O (2.74 to 3.03 Å) and 3.7 Se–O (1.67 to 1.77 Å) bonds per nm², for the two new faces together.", "The slab's two sides differ, so its energy and stress are their means, and any pair of numbers is in the order of the terminations.", "The slab is bare and stoichiometric. A learned potential (PET-OMat) chose its cut and starting positions, from which r²SCAN relaxed it, with its middle held.", "The remaining notes are on the crystal's structure and ground state.", "The gap in r²SCAN is typically 20 to 30% too narrow, by our tests."], "caution": "Some of these results are doubtful; see the notes after them.", "values": {"mean_surface_energy_J_per_m2": null, "ionisation_energy_eV": null, "electron_affinity_eV": null}, "structure": {"cell": {"a": 5.99, "c": 7.648}, "sites": [["Ba", "4b", 0, 0.5, 0], ["Se", "2a", 0, 0, 0.2294], ["O", "2a", 0, 0, 0.0107], ["O", "8c", 0.2044, 0.2044, 0.2781]], "relaxed_in": "r²SCAN", "starting_structure": "a calculated one from the Alexandria database", "slab": {"atoms": 56, "thickness_A": 17.7, "surface_cell": {"a": 5.71, "b": 9.71, "gamma": 78.2}}}, "ground_state": {"method": "r²SCAN", "program": "dft", "energy_above_hull_meV_per_atom": 28, "magnetic_order": "none"}, "notes_on_the_results": {"notes": ["More than 3.5 Å below the face, neighbouring atoms move 0.5 Å against each other as the slab relaxes, so it may no longer be a piece of this crystal. So its figures are unreliable, and none is given as a value."], "on_the_method": {"known_error": "None applies, since it gives no value."}}, "run_times": {"this_property": ["The learned potential PET-OMat, first guess at the structure, which DFT may not use (8 atoms): 7 s on 4 vCPUs (Intel Xeon).", "The learned potential PET-OMat, screening and relaxations of candidate slabs, 4 runs (at most 128 atoms): from 97 s (1 face) to 5.5 min (12 faces) on 16 vCPUs, summing to 11 min.", "r²SCAN single point, 11 runs (cell with vacuum): from 12 s (40 atoms, 12 k-points) to 62 s (56 atoms, 12 k-points) on 16 vCPUs, summing to 6.1 min.", "r²SCAN single point, 4 runs: from 11 s (8 atoms, 96 k-points) to 27 s (16 atoms, 54 k-points) on 4 vCPUs (Intel Xeon), summing to 75 s.", "r²SCAN relaxation in a fixed cell, 6 runs (6 k-points, cell with vacuum): from 14 s (40 atoms, 7 steps) to 2.4 min (96 atoms, 8 steps) on 16 vCPUs, summing to 8.3 min.", "r²SCAN single point with band energies, 3 runs (cell with vacuum): from 82 s (96 atoms, 6 k-points, bands at 17 k-points) to 3.1 min (56 atoms, 12 k-points, bands at 22 k-points) on 16 vCPUs, summing to 7.0 min.", "r²SCAN single point with band energies (8 atoms, 75 k-points, bands at 1 k-point): 9 s on 4 vCPUs (Intel Xeon).", "HSE06 single point with band energies (8 atoms, 75 k-points, bands at 2 k-points): 32 s on 16 vCPUs (Intel Xeon).", "HSE06 single point (64 atoms, 4 k-points, cell with vacuum): 2.5 min on 16 vCPUs (Intel Xeon).", "Together these used 9.5 vCPU-hours.", "These runs were for 5 cuts of its faces together."]}}